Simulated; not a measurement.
{"what": "the Hf 4f and O 1s XPS lines at a defect", "defect": "a vacancy of O", "place": "4.5 Å from the electrode's outer plane at interface 1, in the monoclinic HfO₂", "stack": "monoclinic HfO₂(001) between TiN(111) electrodes", "series": ["XPS lines: A vacancy of O (3-fold in the interior), in a stack of monoclinic HfO₂(001) between TiN(111) electrodes, by its depth"], "model": "The clean cell has 356 atoms and an area of 159 Å², with sides of 15.3 and 10.4 Å. It repeats the electrode and the oxide with no vacuum, so it's a shorted capacitor with two interfaces, whose outer planes of metal are 18.3 Å apart. The electrode is 7 atomic planes of rock-salt TiN(111), ending in Ti. It's strained by +2.5% and 0.0% in the plane, to fit the oxide, which has r²SCAN's lattice. The oxide has its exact formula, with no further oxygen for the electrode. From interface 1 to 2, its planes of 12 cations have 12, 24, 24, 24, 24, 24 and 12 O atoms before, between and after them. The learned potential PET-MAD annealed its faces from 2200 K, with springs that kept the electrode whole and the layers from mixing. r²SCAN took the lowest of 3 such stacks, tried 28 local disturbances on it (none of the last round lowered it by over 0.06 eV), and relaxed its atoms and period. It is one model, and a real interface has many structures.", "method": "XPS binding energies by ΔSCF in VASP 6.6.1, with plane waves to 420 eV and PAW potentials, in the meta-GGA r²SCAN, the meta-GGA LAK and the GGA PBEsol, each self-consistent. A binding energy is the total energy with one core electron taken from one atom, less the ground state's, with the atoms held. The valence electrons relax about the hole. The hole is spherical and has no spin, and the other core electrons are frozen, so there are no multiplets, spin–orbit splittings, satellites or widths. The structures were relaxed beforehand in our DFT code's r²SCAN. The runs have the one k-point (¼, ¼, 0), 0.2 eV of Gaussian smearing and no spin. The electron goes to the Fermi level, so the cell stays neutral. The hole's periodic images are removed by this study's own model of a Gaussian charge between grounded plates, with the oxide's calculated optical permittivity. The metal's electrons screen the hole, partly on its own atom, whose gain is counted in the bands within about 1 eV of the Fermi level. Holes are made only in the metal and within about 5.5 Å of it, since in so small a cell a further one and its images can pull the oxide's conduction band down to the Fermi level. The defect has the lowest form that a search found near its site, from starts that were built by rule or proposed by learned potentials. It's named as it was built, and its bonds show what it became. Only a few of the added and near atoms have a hole. Most near ones were picked for a bond to an added atom or for the largest change of their potential in our DFT code, so they aren't typical. The Fermi level sets its charge. Its own images are removed by that model too, with the static permittivity and a charge that is fitted to the far atoms' levels. The PAW files are Hf_sv_GW, N, O and Ti_sv. Where mixing didn't settle, a run went on by direct minimisation, and any error from FEXCP is that first try's.", "known_errors": "Against measurements, this study's HSE06 values (r²SCAN's at metals) were off on average by 0.32 eV (28.4%) in 55 shifts of atoms at interfaces or defects (with the right sign in 50 of the 51 of 0.3 eV or more), 0.33 eV (12.1%) in 16 shifts between layers (with the right sign in 16 of the 16 of 0.3 eV or more) and 0.42 eV (42% of a typical shift of 1 eV) in 38 lines counted from another element's or from a metal's Fermi level. Our marks are 25% with nine right signs in ten for each of the first two groups, and 0.5 eV for the third. By those, the first misses. Without GeO₂'s values, whose miss led us to change Ge's PAW file, the first group was 0.29 eV (26.6%) off, and the first misses. 49 more measured values have no calculated one. A measured peak's assignment to a bonding is itself often inferred, and some were measured on another shell, as Ga's and Ge's 3d. Of the shifts in the first two groups, O's 12 were 0.50 eV (32.1%) off. As a test of the frozen core, HSE06's shifts between gas molecules were set against all-electron ΔSCF in PySCF: Hf 4f was, on average over 3 shifts, 0.29 eV (21%) too large; O 1s was, on average over 15 shifts, 0.02 eV (1%) off. The oxide's binding energies include this model's interface dipole, and are probably too high: against 18 measurements, such stacks' barriers for electrons in our DFT code's HSE06 were 0.8 eV off on average (25%) with oxidised interfaces and 1.3 eV (42%) with stoichiometric ones, mostly too low. In r²SCAN, in two stacks on Ru, a 4 × 4 mesh of k-points lowered the metal's line by 0.12 to 0.13 eV, which can be most of a metal atom's shift, and six of the oxide's by up to 0.06 eV (6% of a shift of 1 eV). In four stacks, twice the area moved eight of the oxide's lines by −0.07 to +0.12 eV. It raised most those whose hole draws part of an electron into the oxide, as happens where the barrier is low. ", "notes": ["No value is given where the hole and its periodic images pull an empty level of the oxide down to the Fermi level, and so draw electrons from the metal, which sudden photoemission need not do. That is so in r²SCAN, LAK and PBEsol for Hf199 in the clean stack, Hf196 in the clean stack and Hf299 in the clean stack, and in r²SCAN and PBEsol for O173 with the defect.", "A hole within 3.5 Å of the metal can take much of an electron from it. Its value is then that of this well-screened state, which lies up to about 1 eV under the poorly screened one, may hold only part of the line's intensity, and doesn't count in a mean line. That is so in r²SCAN, LAK and PBEsol for Hf163 in the clean stack and Hf163 with the defect."], "conventions": "A shift is positive where the binding energy is higher, and counts from a layer's mean line in the clean stack: Hf 4f and O 1s from that of the monoclinic HfO₂(001). A mean line is that of the layer's regular inner atoms, with their mean initial state and the mean screening of up to three of them. In the oxide they are those 3 to 5.5 Å from the metal, which screens them more than it would a thick film, and so unevenly that this zero is uncertain by a few tenths of an eV. A shift's initial-state part is that of the core's Kohn–Sham level in the ground state, and its final-state part is the rest, which comes from how the hole is screened. Each binding energy is calculated as a difference from the same line in a gas, and put on an absolute scale by the measured O 1s at 539.9 eV in H₂O (as given in Huang, J. Chem. Theory Comput., 20, 7990, 2024). A shift uses no measured value. Bader charges are our DFT code's, in r²SCAN, without the hole. Atoms keep their numbers in the clean stack. A depth counts from the plane that divides two layers, which an interface's own atoms can lie on either side of. Added atoms follow the last. A change is an atom's binding energy with the defect, less its own in the clean stack. Places in Å count from the defect's centre, with z across the layers.", "mean_lines_of_the_clean_stack": [{"line": "Hf 4f", "layer": "monoclinic HfO₂(001)", "inner_atoms": 24, "of_which_a_hole_counts_in_the_mean": 0, "shift_eV": "the zero", "standard_deviation_of_their_initial_state_shifts_in_PBEsol_eV": 0.17}, {"line": "O 1s", "layer": "monoclinic HfO₂(001)", "inner_atoms": 47, "of_which_a_hole_counts_in_the_mean": 3, "shift_eV": "the zero", "O 1s binding energy from the Fermi level, eV": {"r²SCAN": 531.49, "LAK": 531.45, "PBEsol": 531.56}, "standard_deviation_of_their_initial_state_shifts_in_PBEsol_eV": 0.31, "part of the line that is screening by the other layers, in the continuum model, eV": -0.37}], "the_same_atoms_in_the_clean_stack": [{"atom": "Hf163", "place": "2.8 Å into the monoclinic HfO₂(001) from the electrode's outer plane at interface 1", "bonds_angstrom": {"O151": 2.05, "O170": 2.081, "O173": 2.124, "O187": 2.152, "O144": 2.177, "O180": 2.178}, "bader_charge": 2.51, "Hf 4f binding energy from the Fermi level, less that of gaseous HfF₄ from the vacuum, eV": {"r²SCAN": -8.65, "LAK": -8.49, "PBEsol": -8.63}, "its_gain_of_electrons_with_the_hole_in_r²SCAN": 0.6}, {"atom": "O173", "place": "3.8 Å into the monoclinic HfO₂(001) from the electrode's outer plane at interface 1", "bonds_angstrom": {"Hf155": 2.082, "Hf163": 2.124, "Hf192": 2.238, "Hf197": 2.293}, "bader_charge": -1.4, "O 1s shift, eV": {"r²SCAN": 0.48, "LAK": 0.47, "PBEsol": 0.46}, "parts_of_PBEsol's_shift_eV": {"initial_state": 0.44, "final_state": 0.02}, "O 1s binding energy from the Fermi level, eV": {"r²SCAN": 531.97, "LAK": 531.92, "PBEsol": 532.02}, "its_gain_of_electrons_with_the_hole_in_r²SCAN": 0.0}], "with_the_defect": [{"place": "4.5 Å into the monoclinic HfO₂(001) from the electrode's outer plane at interface 1", "atoms_with_a_hole": [{"atom": "Hf163", "which": "2.1 Å from the defect's centre", "place": "2.8 Å into the monoclinic HfO₂(001) from the electrode's outer plane at interface 1", "bonds_angstrom": {"O151": 2.053, "O170": 2.054, "O173": 2.086, "O180": 2.193, "O144": 2.216}, "bader_charge": 2.03, "Hf 4f binding energy from the Fermi level, less that of gaseous HfF₄ from the vacuum, eV": {"r²SCAN": -9.06, "LAK": -8.89, "PBEsol": -8.99}, "its_gain_of_electrons_with_the_hole_in_r²SCAN": 0.56, "change_eV": {"r²SCAN": -0.41, "LAK": -0.4, "PBEsol": -0.36}, "parts_of_PBEsol's_change_eV": {"initial_state": -0.21, "final_state": -0.15}}, {"atom": "O173", "which": "2.4 Å from the defect's centre", "place": "3.8 Å into the monoclinic HfO₂(001) from the electrode's outer plane at interface 1", "bonds_angstrom": {"Hf163": 2.086, "Hf155": 2.115, "Hf197": 2.201, "Hf192": 2.294}, "bader_charge": -1.43, "O 1s shift, eV": {"LAK": 0.57}, "O 1s binding energy from the Fermi level, eV": {"LAK": 532.02}, "change_eV": {"LAK": 0.1}}], "near_atoms_angstrom": {"Hf197": [1.24, -1.3, 0.96], "Hf194": [-1.57, 1.23, 0.54], "Hf163": [0.95, 0.95, -1.65], "O173": [2.33, -0.24, -0.63], "O170": [-0.73, 2.07, -1.26], "O223": [0.42, -0.52, 2.71], "O175": [-2.76, -0.21, -0.61], "O205": [-0.37, -2.51, 1.32], "O206": [-0.35, 2.63, 1.35], "O211": [-2.28, -0.23, 1.92], "O151": [-0.08, -0.06, -3.11], "O180": [1.98, 2.4, -0.36], "Hf157": [-1.96, -1.7, -1.92], "O169": [-0.7, -3.1, -1.29], "O179": [1.98, -2.79, -0.35], "O209": [2.83, -0.24, 1.97], "Hf192": [3.52, 1.26, 0.63]}, "PBEsol's initial-state changes of the near atoms' lines, with no hole, eV": {"Hf197 4f": 0.04, "Hf194 4f": -0.02, "Hf163 4f": -0.21, "O173 1s": 0.24, "O170 1s": 0.15, "O223 1s": 0.11, "O175 1s": 0.06, "O205 1s": 0.07, "O206 1s": 0.02, "O211 1s": 0.04, "O151 1s": 0.09, "O180 1s": -0.01, "Hf157 4f": 0.07, "O169 1s": -0.02, "O179 1s": -0.01, "O209 1s": 0.01, "Hf192 4f": 0.05}}], "median minutes for one hole on 32 CPUs, with each functional starting from the last one's orbitals": {"PBEsol": 35.4, "r²SCAN": 23.3, "LAK": 27.0}, "run_times": ["single points of the ground state in VASP, in PBEsol, then r²SCAN, then LAK, 2 runs (355 to 356 atoms): 4,106 to 5,506 s each on 32 vCPUs (AMD EPYC).", "single points with a core hole in VASP, in PBEsol, then r²SCAN, then LAK, 10 runs (355 to 356 atoms): 2,255 to 12,038 s each on 32 vCPUs (AMD EPYC, Intel Xeon)."]}